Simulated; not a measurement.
{"material": "amorphous SiO₂/largely crystalline HfO₂ with an oxide layer of 75% Yb and 25% In", "family": "dipole layers between amorphous silica and largely crystalline hafnia", "design": {"dopant": "Yb", "codopant": "In", "share": 25}, "added_cations_1e14_per_cm2": {"In": 1.81, "Yb": 5.44}, "method": "Learned potentials made this structure. NEP89 quenched the two films, and PET-MAD relaxed them, and then, with every mass set to 25 u, melted the middle of the stack at 5000 K, held it at 3200 K for 4.5 ps, cooled it to 1400 K in 9 ps and then to 100 K, and relaxed it. r²SCAN in VASP at 420 eV (PAW, Γ point, dipole correction) then relaxed it for up to 12 steps, towards 0.12 eV/Å. Atoms tagged 0 stayed where the potentials put them, and those tagged 2 moved as one body. A threshold shift is the vacuum step of a blank, which is the same stack with a layer of HfO₂, less this stack's. The learned potential is poor for open 4f shells, so it melted Lu in place of Yb, and only the DFT relaxation tells the two apart. There Yb is trivalent, with its 4f electrons held in the core, so their levels are left out of the gap. Our DFT code has no PAW file of Eu, Gd or Yb with 4f in the core, so VASP calculated these cells. The undoped ones are our DFT code's.", "check_against_measurements": "This method missed its check: for six elements, differences between mean shifts were 0.32 V off, where 0.25 was allowed and predicting no change gives 0.44. That supports a large change's direction, and not its size. The other quantities are unchecked. No measured shift was compared for In. No measured shift was compared for Yb.", "limits": "There is no silicon channel, gate metal or fixed charge, and the layer was put at the interface by hand. The potentials have no explicit long-range electrostatics. PET-MAD's energies favour large dipoles more than r²SCAN's do, so it probably exaggerates differences between layers. The slab's free faces can set its gap. The melt's height is fixed by an assumed volume for each oxide, which the added thickness mostly repeats.", "note": "This is one small glass. Its step scatters from glass to glass by 0.6 to 1.2 V, depending on the layer, so only the mean of many is a prediction. A state's shares are of its weight inside VASP's PAW spheres, and another division would give other shares.", "zero_of_the_shifts": "The blank only adds HfO₂ to HfO₂, which should shift nothing, yet its vacuum step lies 0.26 ± 0.05 V from that of the stack with no layer, for an unknown cause. So the zero of these shifts is unsure by about that much, and those from the blank were mostly more negative than the measured ones. This layer's mean shift is negative from the blank and positive from the stack with no layer, so the calculation doesn't show which way it moves a threshold.", "threshold_shift_of_all_cells_V": {"mean": -0.165, "standard_error": 0.072, "cells": 125, "mean_from_the_stack_with_no_layer": 0.103}, "r2SCAN": {"vacuum_step_hafnia_less_silica_eV": -1.157, "slab_gap_eV": 3.226, "highest_filled_state_shares": {"O": 0.95, "Si": 0.0, "Hf": 0.05, "Yb": 0.0, "In": 0.0}, "lowest_empty_state_shares": {"O": 0.34, "Si": 0.01, "Hf": 0.13, "Yb": 0.09, "In": 0.43}, "threshold_shift_V": -0.393, "largest_force_left_eV_per_angstrom": 0.082, "dopants": {"In": {"effective_coordination_number": 5.47, "oxygen_bond_angstrom": 2.163, "share_of_its_oxygens_on_Si": 0.18, "share_of_its_oxygens_on_Hf": 0.64}, "Yb": {"effective_coordination_number": 4.86, "oxygen_bond_angstrom": 2.188, "share_of_its_oxygens_on_Si": 0.55, "share_of_its_oxygens_on_Hf": 0.41}}, "Si_O_Si_bridges": 42, "oxygens_on_one_Si": 12, "O_O_bonds": 0}, "structure_from_the_learned_potentials": {"cell_angstrom": [10.5, 10.5, 29.0], "elements": "O O Si O O O O O O O Si O O O Si Si O O Si Si O O Si Si O O Si O Si Si O Si Si Si Si Si O Si Si O Si O Si O O O O O Si O O O O O O Si O O O O O O O Si O O Si O O O O O Hf O O Hf O O O O O Hf Hf Hf O Hf O O O O Hf O O O Hf O O Hf Hf O O O O O O O Hf O O O Hf Hf Hf O O O O O O O O Hf O O O Hf Hf Hf O Hf O Hf O O Hf O O O O Hf Hf Hf O O O Yb O O O O In O Yb O Yb O Yb Yb O O O Yb O In", "tags": "01011101001011010000100101111100011100000000010100001111011111011111100021121221221111222221221111221121121221112112212122112112122221121122122111111111111111111111", "positions_angstrom": [[8.918, 8.432, 8.418], [3.39, 10.118, 12.457], [9.775, 1.052, 7.184], [8.008, 10.319, 10.133], [10.103, 8.597, 10.752], [5.607, 10.148, 10.918], [4.837, 8.443, 8.016], [10.261, 6.592, 12.606], [6.283, 1.078, 8.632], [0.777, 1.049, 6.597], [7.64, 7.994, 12.758], [5.702, 6.305, 5.588], [10.022, 2.719, 10.671], [4.887, 6.435, 9.951], [7.134, 6.383, 6.46], [2.489, 9.409, 13.603], [3.78, 4.45, 5.333], [2.109, 9.531, 5.472], [1.842, 8.138, 6.314], [5.511, 2.351, 7.986], [9.016, 8.788, 13.112], [2.535, 3.349, 7.287], [4.111, 5.93, 5.984], [9.476, 4.193, 10.38], [6.579, 3.515, 7.764], [1.124, 8.817, 13.014], [0.378, 1.488, 10.052], [5.083, 0.028, 15.867], [10.319, 8.198, 12.32], [8.647, 8.824, 10.018], [4.159, 5.885, 7.608], [8.142, 3.76, 7.486], [2.794, 3.078, 8.856], [3.064, 4.791, 16.277], [1.644, 4.922, 11.011], [9.103, 5.5, 13.053], [8.94, 2.442, 6.885], [2.239, 0.499, 6.17], [9.228, 8.556, 6.828], [8.087, 7.658, 6.058], [5.133, 6.892, 8.451], [8.111, 5.044, 6.461], [3.501, 2.99, 6.022], [4.367, 2.756, 9.055], [4.866, 2.257, 6.512], [0.232, 5.222, 10.24], [2.849, 6.98, 5.665], [4.828, 5.414, 12.423], [3.508, 9.333, 8.346], [3.264, 0.193, 7.452], [6.653, 6.576, 8.002], [2.259, 8.384, 7.883], [7.621, 7.972, 11.085], [2.509, 6.284, 11.362], [1.439, 3.959, 12.27], [4.243, 9.437, 11.279], [0.204, 7.961, 6.37], [2.617, 4.327, 9.848], [6.553, 2.033, 11.153], [6.486, 8.527, 13.778], [4.461, 7.921, 11.912], [1.386, 8.843, 16.455], [8.663, 4.085, 8.997], [6.645, 0.727, 10.228], [3.356, 9.482, 9.934], [8.662, 4.634, 11.724], [4.122, 6.407, 11.35], [1.777, 1.937, 9.334], [7.733, 6.424, 13.308], [9.102, 10.183, 6.575], [2.8, 1.732, 5.24], [9.939, 0.973, 8.804], [10.33, 8.165, 23.334], [5.183, 0.107, 20.112], [8.617, 2.862, 19.915], [6.829, 2.918, 23.336], [5.268, 7.652, 16.245], [1.582, 4.211, 23.708], [3.33, 1.442, 21.946], [3.27, 7.66, 17.993], [10.328, 9.417, 21.75], [3.33, 2.916, 23.334], [5.164, 1.203, 18.295], [10.346, 9.418, 19.603], [2.403, 3.408, 15.717], [8.58, 6.734, 18.597], [8.58, 1.772, 23.76], [3.33, 6.693, 21.948], [6.831, 6.692, 21.948], [8.578, 9.461, 23.708], [8.58, 5.58, 22.235], [10.261, 0.309, 17.974], [10.331, 6.695, 21.944], [1.579, 1.77, 23.758], [0.125, 10.471, 16.007], [6.729, 5.233, 17.838], [3.557, 10.403, 18.087], [10.461, 4.028, 19.499], [3.33, 8.166, 23.335], [5.079, 1.77, 23.76], [1.576, 10.468, 20.156], [9.91, 8.11, 17.914], [10.329, 1.444, 21.948], [8.816, 9.962, 15.729], [6.977, 7.857, 18.028], [5.08, 7.02, 23.76], [5.119, 6.722, 18.228], [6.829, 9.416, 21.752], [10.329, 4.167, 21.754], [6.906, 0.036, 18.041], [6.838, 9.231, 19.678], [8.629, 1.532, 18.444], [6.831, 8.165, 23.335], [8.588, 8.103, 20.042], [10.288, 5.593, 18.109], [5.076, 4.211, 23.709], [8.576, 4.212, 23.71], [5.162, 5.392, 19.996], [6.83, 1.443, 21.948], [4.492, 2.545, 16.981], [8.582, 7.02, 23.76], [5.08, 0.33, 22.235], [8.586, 0.152, 20.052], [1.622, 5.297, 20.119], [3.329, 4.166, 21.75], [3.21, 4.009, 19.654], [6.765, 3.956, 19.625], [1.578, 0.33, 22.233], [1.408, 8.062, 19.54], [5.079, 5.58, 22.236], [5.079, 9.46, 23.708], [8.578, 0.331, 22.235], [6.829, 4.165, 21.752], [1.764, 5.777, 16.233], [3.171, 9.188, 19.656], [1.578, 9.461, 23.706], [6.938, 2.591, 17.931], [8.431, 5.352, 20.051], [3.33, 9.415, 21.751], [10.33, 2.916, 23.336], [1.213, 7.168, 17.681], [1.579, 5.581, 22.236], [1.578, 7.02, 23.76], [5.899, 2.92, 14.517], [5.076, 8.105, 19.7], [0.204, 3.732, 15.834], [9.506, 4.679, 14.365], [1.633, 2.937, 19.246], [9.831, 3.008, 17.666], [0.811, 0.742, 11.402], [6.039, 3.835, 16.342], [4.435, 5.186, 15.463], [4.984, 6.952, 14.192], [3.627, 2.294, 13.041], [5.394, 3.215, 12.484], [3.315, 8.25, 14.385], [4.004, 1.754, 15.068], [1.474, 1.989, 12.962], [3.632, 4.978, 17.854], [0.234, 1.761, 14.998], [2.22, 0.16, 14.63], [6.825, 9.299, 16.014], [4.982, 2.802, 19.64], [3.537, 9.111, 16.355]]}, "structure_after_r2SCAN": {"cell_angstrom": [10.5, 10.5, 29.0], "elements": "O O Si O O O O O O O Si O O O Si Si O O Si Si O O Si Si O O Si O Si Si O Si Si Si Si Si O Si Si O Si O Si O O O O O Si O O O O O O Si O O O O O O O Si O O Si O O O O O Hf O O Hf O O O O O Hf Hf Hf O Hf O O O O Hf O O O Hf O O Hf Hf O O O O O O O Hf O O O Hf Hf Hf O O O O O O O O Hf O O O Hf Hf Hf O Hf O Hf O O Hf O O O O Hf Hf Hf O O O Yb O O O O In O Yb O Yb O Yb Yb O O O Yb O In", "tags": "01011101001011010000100101111100011100000000010100001111011111011111100021121221221111222221221111221121121221112112212122112112122221121122122111111111111111111111", "positions_angstrom": [[8.918, 8.432, 8.418], [3.447, 10.343, 12.336], [9.775, 1.052, 7.184], [8.088, 10.416, 10.123], [10.179, 8.692, 10.646], [5.685, 10.229, 10.879], [4.837, 8.443, 8.016], [10.243, 6.719, 12.514], [6.283, 1.078, 8.632], [0.777, 1.049, 6.597], [7.702, 8.217, 12.636], [5.702, 6.305, 5.588], [10.132, 2.825, 10.652], [4.919, 6.453, 9.948], [7.134, 6.383, 6.46], [2.513, 9.629, 13.446], [3.78, 4.45, 5.333], [2.109, 9.531, 5.472], [1.842, 8.138, 6.314], [5.511, 2.351, 7.986], [9.106, 8.949, 12.996], [2.535, 3.349, 7.287], [4.111, 5.93, 5.984], [9.5, 4.272, 10.348], [6.579, 3.515, 7.764], [1.229, 8.88, 12.868], [0.38, 1.51, 10.034], [5.188, 0.398, 15.568], [10.392, 8.316, 12.211], [8.705, 8.917, 9.965], [4.159, 5.885, 7.608], [8.142, 3.76, 7.486], [2.794, 3.078, 8.856], [3.211, 5.144, 16.017], [1.617, 5.072, 10.943], [9.042, 5.685, 12.961], [8.94, 2.442, 6.885], [2.239, 0.499, 6.17], [9.228, 8.556, 6.828], [8.087, 7.658, 6.058], [5.133, 6.892, 8.451], [8.111, 5.044, 6.461], [3.501, 2.99, 6.022], [4.367, 2.756, 9.055], [4.866, 2.257, 6.512], [0.216, 5.337, 10.138], [2.849, 6.98, 5.665], [4.781, 5.589, 12.387], [3.508, 9.333, 8.346], [3.264, 0.193, 7.452], [6.653, 6.576, 8.002], [2.259, 8.384, 7.883], [7.674, 8.074, 10.988], [2.484, 6.449, 11.196], [1.368, 4.238, 12.281], [4.292, 9.583, 11.218], [0.204, 7.961, 6.37], [2.588, 4.321, 9.861], [6.652, 2.145, 11.055], [6.569, 8.857, 13.589], [4.468, 8.061, 11.837], [1.526, 9.219, 16.239], [8.663, 4.085, 8.997], [6.721, 0.801, 10.203], [3.368, 9.559, 9.91], [8.653, 4.747, 11.667], [4.088, 6.548, 11.301], [1.797, 1.918, 9.324], [7.686, 6.644, 13.197], [9.102, 10.183, 6.575], [2.8, 1.732, 5.24], [9.939, 0.973, 8.804], [10.494, 8.612, 22.966], [5.373, 0.555, 19.78], [8.761, 3.282, 19.598], [6.993, 3.364, 22.969], [5.402, 8.027, 15.998], [1.746, 4.658, 23.34], [3.493, 1.889, 21.579], [3.409, 8.028, 17.738], [10.492, 9.864, 21.383], [3.493, 3.363, 22.967], [5.325, 1.626, 18.002], [10.496, 9.827, 19.261], [2.547, 3.759, 15.471], [8.731, 7.154, 18.265], [8.744, 2.218, 23.393], [3.493, 7.14, 21.581], [6.994, 7.139, 21.58], [8.742, 9.907, 23.341], [8.744, 6.027, 21.868], [10.39, 0.709, 17.664], [10.494, 7.142, 21.577], [1.742, 2.216, 23.391], [0.249, 10.828, 15.726], [6.874, 5.644, 17.518], [3.716, 10.827, 17.798], [10.607, 4.442, 19.179], [3.494, 8.613, 22.968], [5.243, 2.217, 23.392], [1.73, 10.884, 19.802], [10.07, 8.492, 17.606], [10.493, 1.89, 21.58], [8.935, 10.362, 15.435], [7.144, 8.279, 17.706], [5.244, 7.467, 23.393], [5.274, 7.129, 17.937], [6.992, 9.862, 21.384], [10.492, 4.614, 21.386], [7.05, 0.458, 17.704], [7.002, 9.656, 19.337], [8.782, 1.949, 18.136], [6.995, 8.612, 22.968], [8.74, 8.531, 19.705], [10.428, 5.981, 17.784], [5.239, 4.658, 23.341], [8.74, 4.659, 23.343], [5.339, 5.833, 19.673], [6.994, 1.89, 21.581], [4.654, 2.956, 16.7], [8.746, 7.466, 23.393], [5.243, 0.777, 21.868], [8.74, 0.579, 19.712], [1.782, 5.731, 19.749], [3.493, 4.613, 21.383], [3.352, 4.402, 19.329], [6.923, 4.384, 19.289], [1.742, 0.777, 21.865], [1.546, 8.481, 19.238], [5.243, 6.027, 21.868], [5.242, 9.907, 23.341], [8.742, 0.778, 21.868], [6.993, 4.612, 21.385], [1.914, 6.142, 15.946], [3.301, 9.592, 19.334], [1.741, 9.908, 23.339], [7.106, 3.006, 17.616], [8.594, 5.78, 19.714], [3.493, 9.862, 21.384], [10.493, 3.363, 22.969], [1.364, 7.529, 17.418], [1.742, 6.028, 21.868], [1.742, 7.467, 23.393], [5.952, 3.198, 14.229], [5.24, 8.56, 19.352], [0.354, 4.126, 15.596], [9.366, 4.929, 14.327], [1.773, 3.346, 18.958], [10.003, 3.403, 17.395], [0.775, 0.779, 11.398], [6.23, 4.21, 15.999], [4.596, 5.531, 15.232], [5.098, 7.255, 13.999], [3.648, 2.556, 12.81], [5.427, 3.442, 12.228], [3.403, 8.534, 14.237], [4.082, 2.114, 14.842], [1.479, 2.209, 12.815], [3.764, 5.377, 17.58], [0.343, 2.147, 14.782], [2.173, 0.43, 14.386], [6.95, 9.691, 15.752], [5.148, 3.241, 19.317], [3.676, 9.486, 16.118]]}, "run_times": ["melt and quench of 2 cells with the learned potential PET-MAD, 64 runs (164 atoms): 4,088 to 6,541 s each on 4 vCPUs (AMD EPYC).", "r²SCAN relaxation in VASP, 127 runs (164 atoms): 902 to 9,894 s each on 16 vCPUs (AMD EPYC, Intel Xeon).", "HSE06 single point in VASP, 4 runs (164 atoms): 1,234 to 2,274 s each on 16 vCPUs (AMD EPYC).", "r²SCAN relaxation in VASP, with no result as it passed its time limit: 24,004 s on 16 vCPUs (AMD EPYC)."]}